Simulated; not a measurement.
{"formula": "U3Si2", "space_group": "P4/mbm", "property": "plasma frequency and Fermi velocity", "method": {"name": "r²SCAN", "program": "The DFT code and BoltzTraP2 26.3.1", "known_error": "In our tests on 28 metals, its plasma frequencies missed the measured ones by 13% in the median and were mostly too high, most of all in the magnets Fe and FeSn, at 1.7 and 2.6 times the measured."}, "notes": ["BoltzTraP2 interpolated the bands from 840 irreducible k-points. The sums over the Fermi surface are at 300 K, without spin–orbit coupling. The plasma frequency is Drude's, unscreened. All electrons are taken to have one mean free path λ, which isn't calculated. Correlations that make electrons heavier are left out.", "In reality an actinide's 5f bands are much changed by spin–orbit coupling and by correlation, which are left out, so these figures are only a rough guide wherever those bands reach the Fermi level.", "These are the figures of the magnetic order that is given, and can change much with that order.", "The remaining notes are on the crystal's structure and ground state.", "A partly filled 5f shell has several states in r²SCAN, and a calculation can end in one that is up to 0.1 eV per atom above the lowest, with another gap and another ranking of the magnetic orders. In our tests, r²SCAN's volumes for metals with moments on uranium ran from 4% too small to 7% too large.", "DFT can miss strong correlation in the 5f bands of uranium, so the real states at the Fermi level may be quite different.", "r²SCAN can give a metal moments that are too large, or that the real one lacks, and can choose the wrong order."], "caution": "The crystal's structure or ground state is in some doubt; see the notes after the results.", "structure": {"cell": {"a": 7.422, "c": 3.973}, "sites": [["U", "2a", 0, 0, 0], ["U", "4h", 0.1814, 0.6814, 0.5], ["Si", "4g", 0.3858, 0.8858, 0]], "relaxed_in": "r²SCAN", "starting_structure": "a calculated one from the Materials Project"}, "values": {"plasma_frequency_eV": 1.4, "rms_fermi_velocity_1e5_m_per_s": 1.18, "resistivity_times_mean_free_path_1e-16_ohm_m2": 33.4, "lowest_plasma_frequency_eV": 1.33, "highest_plasma_frequency_eV": 1.44, "resistivity_times_mean_free_path_along_best_axis_1e-16_ohm_m2": 32.2, "resistivity_times_mean_free_path_along_worst_axis_1e-16_ohm_m2": 35.9}, "ground_state": {"method": "r²SCAN", "program": "dft", "energy_above_hull_meV_per_atom": 96, "magnetic_order": "antiferromagnetic"}, "notes_on_the_results": {"notes": ["The plasma frequency is 1.44 eV in the ab plane and 1.33 along c, with a root mean square of 1.40. On their own k-mesh, these sums have 1.18 states per eV and atom at the Fermi level.", "The resistivity times λ is 32.2 × 10⁻¹⁶ Ω m² in the ab plane and 35.9 along c, with a harmonic mean of 33.4.", "The remaining notes are on the crystal's structure and ground state.", "The ground state's moments on uranium are the spins alone, without the orbital moments that spin–orbit coupling brings. The real moments on uranium, and their order, may be quite different, and in many such metals they vanish.", "Against the structure on which the magnetic orders were first compared, the lowest one's relaxation strains the crystal by up to 2.1% and shifts atoms by up to 0.05 Å."]}, "run_times": {"this_property": ["r²SCAN single point with band energies, 11 runs (20 atoms, 200 k-points, spin-polarised): from 5.8 min (bands at 30 k-points) to 12 min (bands at 320 k-points) on 16 vCPUs (AMD EPYC), summing to 97 min.", "BoltzTraP2, band interpolation and Boltzmann transport, 5 runs (20 atoms, 42 bands): from 6 s (30 irreducible k-points) to 25 s (840 irreducible k-points) on 4 vCPUs, summing to 52 s.", "Together these used 26 vCPU-hours."]}}